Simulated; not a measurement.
{"formula": "MgAg4Zn8", "space_group": "Pmm2", "property": "Bader charges", "method": {"name": "r²SCAN, with Bader's analysis of the density", "program": "our DFT code", "known_error": "In our tests on over 100 crystals, our DFT code's and VASP's mean charges of an element differed by 0.01 e in the median, and by about 0.3 e at most, in perchlorates, where our DFT code's match a calculation with all the electrons."}, "notes": ["Sites are numbered by element in the order of the structure's list, and are given only where an element's atoms differ by 0.05 e or more.", "A Bader charge is not an oxidation state: in a salt it's usually smaller, and in an alloy it also counts how the atoms share the space.", "Our own script averages the atoms' charges, and gives any maximum of the density on a bond between two like atoms of a non-metal or metalloid to those atoms.", "Electrons between the atoms, as in an electride, count as an atom's unless the density has a maximum there."], "values": {"mean_charges_e": {"Mg": 1.42, "Ag": -0.43, "Zn": 0.04}, "charges_of_unlike_sites_e": {"Ag1": -0.33, "Ag2": -0.33, "Ag3": -0.34, "Ag4": -0.73, "Zn1": 0.13, "Zn2": -0.01, "Zn3": 0.07, "Zn4": 0.2, "Zn5": -0.61, "Zn6": 0.21, "Zn7": 0.2, "Zn8": 0.12}, "mean_basin_volumes_Å3": {"Mg": 8.4, "Ag": 19.5, "Zn": 15.4}}, "structure": {"cell": {"a": 2.845, "b": 4.307, "c": 17.131}, "sites": [["Mg", "1a", 0, 0, 0], ["Ag", "1a", 0, 0, 0.2757], ["Ag", "1b", 0, 0.5, 0.466], ["Ag", "1c", 0.5, 0, 0.7038], ["Ag", "1d", 0.5, 0.5, 0.9035], ["Zn", "1a", 0, 0, 0.5638], ["Zn", "1a", 0, 0, 0.8419], ["Zn", "1b", 0, 0.5, 0.1708], ["Zn", "1b", 0, 0.5, 0.7535], ["Zn", "1c", 0.5, 0, 0.1377], ["Zn", "1c", 0.5, 0, 0.418], ["Zn", "1d", 0.5, 0.5, 0.3234], ["Zn", "1d", 0.5, 0.5, 0.6063]], "relaxed_in": "r²SCAN", "starting_structure": "a calculated one from the Alexandria database"}, "ground_state": {"method": "r²SCAN", "program": "our DFT code", "energy_above_hull_meV_per_atom": 76, "magnetic_order": "none"}, "run_times": {"this_property": ["Our DFT code, r²SCAN single point with Bader charges (13 atoms, 384 k-points): 1.9 min on 4 vCPUs (Intel Xeon)."]}}